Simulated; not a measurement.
{"compound": "Fe2Zn(OtBu)8", "formula": "C32H72Fe2O8Zn", "g_per_mol": 762.0, "ligands_with_charges_guessed_from_their_bond_lengths": {"OtBu": "CC(C)(C)[O-], bound 4 by 1 O, 4 by 1 O to 2 metal atoms"}, "crystal": "The start is a measured structure (at 293 K, 2005, doi:10.1021/cm0401802; COD 4000538). As it's used here, it's in P2_1/c and is made of molecules, with 4 C32H72Fe2O8Zn in a primitive cell.", "method": "Plane-wave PAW DFT in VASP 6.6.1, at 520 eV, without spin–orbit coupling. rev-vdW-DF2 relaxed the crystal, with its cell and in its starting symmetry unless a mode at Γ proved clearly unstable, and the free molecule. r²SCAN-D4, r²SCAN+rVV10 and, in all but the dearest crystals, PBE0-D4 are single points on those structures. The compound is taken to stay this crystal and to evaporate whole: melting, other crystal forms, the loss of a ligand and decomposition weren't calculated, so a value doesn't show that it can be sublimed. Each molecule is in a cube that keeps it over 9 Å from its images, with a dipole correction. The crystal's k-mesh is 2×1×1 for its energies, in a primitive cell of 9.8×16.6×25.3 Å, and repeats over at least 10.5 Å for its relaxation. This crystal has no PBE0-D4, as it would probably have taken over 10 hours on the one machine of 32 CPUs that a run has. No larger or smaller molecule was tried in the vapour. Its vibrations weren't calculated, so it has no vapour pressure, and the crystal's stability is untested.", "known_errors": ["In a check against measurements, rev-vdW-DF2 met our marks for enthalpies and temperatures, but missed our mark for changes between like compounds. They're mostly halides, carbonyls, cyclopentadienyls and β-diketonates, with no amide or alkoxide. Some vibrations, single points and gases' shapes were redone after its first scores.", "On 69 measured crystals the enthalpy's mean error was 13% in rev-vdW-DF2, 13% in r²SCAN-D4, 19% in r²SCAN+rVV10 and 11% in PBE0-D4, with biases of +8%, +3%, +17% and +3%. Part of that is the measurements', as two of one compound differ by 13% on average, in the 39 that have several. In rev-vdW-DF2 the change between 92 like pairs was off by 14 kJ/mol (81% of its mean size), with the right sign in 40 of the 53 changes of 10 kJ/mol or more.", "On 29, the kelvins at which a measured pressure is reached were off by 8%, 12%, 8% and 12%, in that order of methods, and the pressures by a mean 1.0, 1.6, 1.0 and 1.7 powers of ten. For the 16 metal-organics, hypothetical packings included, log10 of the calculated pressure over the measured one averaged +1.2, +1.9, +0.1 and +2.4, and 9 M(acac)3's entropies of sublimation were 12 to 20% too high, which r²SCAN+rVV10's high enthalpies offset.", "Hypothetical packings were off by 24% in 25 enthalpies and 15% in 6 temperatures, in rev-vdW-DF2. The worst temperature, ZrBr4's, was off by -44%.", "A second DFT program, our DFT code, repeated 44 early crystals' static energies on the same structures. It differed by a mean 1.5% in r²SCAN+rVV10, but was always lower in rev-vdW-DF2: by 4 to 7% for compounds with carbon, and by up to 18% for halides.", "In small crystals, 680 eV (six tested) or finer grids (five) moved the static energies by 0.6% at most. Another 3 Å on the least vacuum and the mesh's least repeat (eleven) moved them by up to 0.3%, or 2% in SbI3. A larger cell for the vibrations moved six crystals' entropies by up to 1.6%, and their lowest optical modes by up to 7%, but in 39 whose first cell had forces of over 0.04 eV/Å it moved the entropy by up to 6%, and in 17 of those a low mode by 10 to 58%. ", "For a random 30 early molecules of over 35 atoms, a longer search of the gas's shapes, from another seed, gained at most 0.6 kJ/mol (0.3% of the static energy). "], "spin": {"net_unpaired_electrons": "0 (opposed spins)", "about": "The lowest that a first search found in r²SCAN, for the molecule in its starting shape. It's held in both phases, with the crystal's molecules parallel. The others may differ in a metal's own spin, and so needn't be a ladder of couplings. A second search started with some metals' moments reversed or lowered, and the others are the lowest from both."}, "sublimation": [{"change": "Fe2Zn(OtBu)8, crystal → Fe2Zn(OtBu)8, gas", "static_energy_kJ_per_mol": {"rev-vdW-DF2": 157.5, "r²SCAN-D4": 133.2, "r²SCAN+rVV10": 161.0, "range": "27.8 kJ/mol, 18% of their mean size"}, "enthalpy_at_298_K_kJ_per_mol_guessed_as_2RT_less": {"rev-vdW-DF2": 152.6, "r²SCAN-D4": 128.2, "r²SCAN+rVV10": 156.0, "range": "27.8 kJ/mol, 19% of their mean size"}}], "parts_of_the_first_static_energy_kJ_per_mol": {"parting_the_rigid_molecules_in_rev-vdW-DF2": 175.1, "their_relaxing_in_the_gas_in_rev-vdW-DF2": -17.6, "the_D4_term_of_r²SCAN-D4": 109.5}, "in_rev-vdW-DF2": {"mean_bonds_Å": {"measured": {"Fe–O": 1.867, "Zn–O": 1.973}, "relaxed_crystal": {"Fe–O": 1.893, "Zn–O": 1.981}, "gas": {"Fe–O": 1.896, "Zn–O": 1.984}}, "crystal": {"density_g_per_cm3": 1.227, "short_contacts_between_molecules_Å": {"H···H": 2.1, "C···H": 2.81, "C···C": 3.45}, "space_group": "P2_1/c", "hall_symbol": "-P 2ybc", "cell_Å_and_degrees": [9.818, 16.639, 26.542, 90.0, 108.029, 90.0], "fractional_sites": "Zn 0.5219 0.7011 0.3871; Fe 0.7254 0.7473 0.4887; Fe 0.3321 0.6341 0.2868; O 0.8079 0.6544 0.5212; O 0.8028 0.8385 0.5238; O 0.1526 0.6013 0.2853; O 0.3662 0.6197 0.2244; O 0.5169 0.7313 0.4591; O 0.7160 0.7477 0.4136; O 0.4786 0.5957 0.3510; O 0.3794 0.7391 0.3210; C 0.8974 0.6759 0.6162; C 0.9219 0.5429 0.5738; C 0.0639 0.6629 0.5612; C 0.6692 0.9270 0.5626; C 0.9156 0.9620 0.5590; C 0.7056 0.9601 0.4755; C 0.0729 0.5014 0.2159; C 0.9756 0.6425 0.2036; C 0.9166 0.5506 0.2689; C 0.5447 0.6895 0.1953; C 0.2903 0.6741 0.1362; C 0.4504 0.5530 0.1607; C 0.3107 0.7849 0.4793; C 0.3254 0.6384 0.4576; C 0.4868 0.6946 0.5431; C 0.7482 0.7507 0.3273; C 0.8968 0.8369 0.4017; C 0.9321 0.6869 0.4052; C 0.6274 0.5122 0.4211; C 0.6496 0.5085 0.3293; C 0.4282 0.4541 0.3452; C 0.1504 0.7979 0.3168; C 0.3803 0.8757 0.3506; C 0.2844 0.8388 0.2540; C 0.9218 0.6346 0.5679; C 0.7729 0.9212 0.5299; C 0.0311 0.5741 0.2435; C 0.4127 0.6345 0.1796; C 0.4098 0.7120 0.4846; C 0.8238 0.7552 0.3870; C 0.5466 0.5176 0.3619; C 0.2981 0.8130 0.3107; H 0.8942 0.7416 0.6108; H 0.9841 0.6610 0.6528; H 0.7951 0.6561 0.6211; H 0.9359 0.5141 0.5383; H 0.8195 0.5224 0.5783; H 0.0093 0.5229 0.6088; H 0.0611 0.7284 0.5546; H 0.0822 0.6323 0.5270; H 0.1545 0.6491 0.5968; H 0.5657 0.8994 0.5409; H 0.6496 0.9903 0.5707; H 0.7130 0.8953 0.6007; H 0.9914 0.9546 0.5362; H 0.9630 0.9346 0.5983; H 0.9004 0.0268 0.5643; H 0.6073 0.9278 0.4533; H 0.7806 0.9586 0.4522; H 0.6776 0.0233 0.4799; H 0.1598 0.5177 0.1997; H 0.9806 0.4802 0.1830; H 0.1100 0.4517 0.2444; H 0.0596 0.6622 0.1868; H 0.9422 0.6944 0.2228; H 0.8821 0.6228 0.1708; H 0.8912 0.6024 0.2903; H 0.9563 0.5015 0.2976; H 0.8172 0.5309 0.2388; H 0.5193 0.7468 0.2111; H 0.5811 0.7024 0.1608; H 0.6332 0.6605 0.2260; H 0.2612 0.7321 0.1501; H 0.1949 0.6352 0.1250; H 0.3225 0.6853 0.1005; H 0.3563 0.5130 0.1507; H 0.5369 0.5246 0.1925; H 0.4861 0.5595 0.1255; H 0.2536 0.7978 0.4374; H 0.3732 0.8385 0.4969; H 0.2302 0.7739 0.4997; H 0.3964 0.5858 0.4628; H 0.2754 0.6487 0.4147; H 0.2394 0.6239 0.4747; H 0.5586 0.6426 0.5472; H 0.4085 0.6818 0.5642; H 0.5513 0.7469 0.5623; H 0.6929 0.6927 0.3165; H 0.6681 0.7991 0.3147; H 0.8260 0.7570 0.3052; H 0.9425 0.8426 0.4451; H 0.8188 0.8858 0.3872; H 0.9833 0.8442 0.3838; H 0.9899 0.6928 0.4478; H 0.0106 0.6872 0.3832; H 0.8775 0.6283 0.3990; H 0.5529 0.5140 0.4447; H 0.7043 0.5620 0.4342; H 0.6881 0.4555 0.4302; H 0.5916 0.5161 0.2868; H 0.7351 0.5540 0.3409; H 0.7001 0.4486 0.3352; H 0.3494 0.4630 0.3665; H 0.4732 0.3930 0.3534; H 0.3715 0.4586 0.3023; H 0.1615 0.7780 0.3574; H 0.0942 0.7501 0.2897; H 0.0850 0.8529 0.3085; H 0.3934 0.8556 0.3914; H 0.3225 0.9334 0.3442; H 0.4874 0.8856 0.3467; H 0.3912 0.8489 0.2497; H 0.2219 0.8946 0.2436; H 0.2298 0.7915 0.2258"}, "gas": {"Fe2Zn(OtBu)8": {"search": "The learned potential OrbMol-v2 relaxed 40 shaken starts, with any groups turned, and no other isomer tried. DFT relaxed the shape that it has in the crystal's start, and the potential's lowest. The second ended lower, by 0.6 kJ/mol.", "ligand_atoms_at_bonding_distance": "Fe has 4 O (×2); Zn has 4 O", "dipole_D_in_r²SCAN": 1.67, "structure_Å": "Zn 0.066 -0.067 0.131; Fe 1.793 -1.414 -1.834; Fe -1.797 1.548 1.713; O 3.342 -0.522 -2.222; O 1.650 -2.945 -2.803; O -3.132 2.175 0.629; O -1.833 2.200 3.410; O 0.187 -0.280 -1.840; O 1.503 -1.428 0.118; O -0.026 1.753 0.877; O -1.538 -0.350 1.294; C 4.018 -0.964 -4.504; C 5.458 0.332 -2.891; C 5.105 -2.145 -2.566; C 0.495 -4.390 -4.318; C 1.995 -5.298 -2.513; C -0.197 -4.216 -1.899; C -3.640 4.440 1.315; C -5.245 2.549 1.737; C -4.800 3.319 -0.622; C -0.782 0.571 4.862; C -3.116 1.430 5.288; C -1.145 2.965 5.563; C -1.232 -0.554 -3.773; C -1.356 1.520 -2.347; C 0.665 1.086 -3.782; C 3.623 -0.830 1.164; C 1.677 -1.686 2.510; C 2.880 -3.221 0.921; C 1.951 2.654 -0.177; C 1.665 2.693 2.332; C 0.221 4.145 0.879; C -3.142 -1.287 -0.272; C -1.860 -2.734 1.343; C -3.623 -1.160 2.194; C 4.471 -0.831 -3.044; C 0.983 -4.202 -2.876; C -4.196 3.117 0.773; C -1.716 1.784 4.770; C -0.437 0.449 -2.932; C 2.425 -1.783 1.181; C 0.961 2.808 0.978; C -2.545 -1.384 1.132; H 3.267 -1.765 -4.594; H 4.872 -1.208 -5.157; H 3.576 -0.018 -4.853; H 5.765 0.433 -1.838; H 4.982 1.273 -3.204; H 6.359 0.170 -3.505; H 4.377 -2.967 -2.653; H 5.419 -2.057 -1.514; H 5.991 -2.396 -3.170; H -0.232 -3.607 -4.582; H 0.011 -5.371 -4.445; H 1.345 -4.325 -5.014; H 2.364 -5.152 -1.487; H 2.854 -5.261 -3.201; H 1.535 -6.297 -2.580; H -0.897 -3.399 -2.137; H 0.166 -4.074 -0.870; H -0.744 -5.171 -1.947; H -3.173 4.280 2.299; H -4.443 5.187 1.424; H -2.883 4.843 0.625; H -4.795 2.376 2.727; H -5.636 1.593 1.353; H -6.091 3.244 1.855; H -4.031 3.697 -1.313; H -5.634 4.038 -0.594; H -5.176 2.360 -1.013; H -1.166 -0.259 4.247; H -0.690 0.221 5.903; H 0.222 0.833 4.494; H -3.544 0.600 4.705; H -3.783 2.300 5.195; H -3.080 1.129 6.347; H -1.802 3.842 5.458; H -0.146 3.234 5.187; H -1.059 2.716 6.633; H -2.035 -1.015 -3.178; H -0.564 -1.350 -4.138; H -1.689 -0.056 -4.643; H -0.785 2.244 -1.747; H -2.128 1.082 -1.698; H -1.866 2.068 -3.156; H 0.225 1.686 -4.595; H 1.303 0.311 -4.232; H 1.304 1.738 -3.168; H 4.096 -0.823 0.171; H 3.304 0.197 1.395; H 4.368 -1.133 1.917; H 1.283 -0.667 2.661; H 2.350 -1.917 3.351; H 0.832 -2.389 2.534; H 3.396 -3.292 -0.050; H 2.013 -3.900 0.907; H 3.576 -3.559 1.705; H 1.440 2.791 -1.142; H 2.420 1.658 -0.177; H 2.752 3.406 -0.103; H 0.928 2.789 3.143; H 2.168 1.718 2.429; H 2.423 3.484 2.450; H -0.339 4.203 -0.066; H 0.931 4.986 0.920; H -0.488 4.252 1.715; H -2.357 -1.449 -1.028; H -3.585 -0.291 -0.427; H -3.923 -2.050 -0.420; H -1.022 -2.854 0.640; H -2.570 -3.561 1.180; H -1.469 -2.808 2.370; H -3.185 -1.220 3.202; H -4.409 -1.927 2.114; H -4.092 -0.173 2.065"}}}, "run_times": ["r²SCAN single point on a molecule, to choose its spin, in VASP, 10 runs (115 atoms): 270 to 1,811 s each on 32 vCPUs (AMD EPYC, Intel Xeon).", "rev-vdW-DF2 relaxation of a crystal and its cell in VASP, 6 runs (460 atoms): 11,665 to 26,701 s each on 32 vCPUs (AMD EPYC, Intel Xeon).", "single points on a crystal, up to r²SCAN+rVV10, in VASP (460 atoms): 9,959 s on 32 vCPUs (AMD EPYC).", "rev-vdW-DF2 single point on a molecule in its crystal's shape, in VASP (115 atoms): 3,890 s on 32 vCPUs (Intel Xeon).", "a search of a molecule's shapes, with the learned potential OrbMol-v2 (115 atoms): 606 s on 8 vCPUs (AMD EPYC).", "rev-vdW-DF2 relaxation of a molecule in VASP, 2 runs (115 atoms): 7,981 to 8,073 s each on 32 vCPUs (AMD EPYC, Intel Xeon).", "single points on a molecule, up to r²SCAN+rVV10, in VASP (115 atoms): 6,413 s on 32 vCPUs (Intel Xeon).", "single points on a molecule, up to PBE0, in VASP (115 atoms): 8,863 s on 32 vCPUs (AMD EPYC)."]}